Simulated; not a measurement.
{"formula": "Y2O3", "space_group": "Ia-3", "property": "point defect", "of": {"defect": "As on O's site"}, "method": {"name": "DD-RSH-CAM supercell at one k-point, with the atoms relaxed from where r²SCAN left them after a search in PBEsol, and corrected for its size, with r²SCAN's changes of energy in a larger supercell of 160 atoms", "program": "VASP 6.6.1, with our DFT code for the band gap and the permittivities, and pydefect 0.10.1 for the correction", "known_error": "This sort of defect wasn't checked systematically, but donors' levels deeper than 0.1 eV were 0.4 eV from measured ones on average, and anion vacancies' 0.2 eV; those tests had no larger supercell and no relaxation in the hybrid. This method failed a later check on impurities of many sorts, though it would have passed without the cases in Ge. It missed 6 of 24 measured levels, and we allowed at most a fifth. With each missed one put at a band edge, it was off by 19% of the gap on average, and a guess of mid-gap by 28%. That leaves out 82 more, which it hadn't settled or hadn't been run for. Of the 17 in hosts other than Ge it missed 3, and was off by 14%, against that guess's 25%."}, "notes": ["In our tests on nine oxides of Zn, Cd or main-group metals, DD-RSH-CAM's gap was always wider than the measured one, by 0.7 eV on average. So this gap may be too wide, and levels may lie nearer one edge or both than is given.", "The remaining notes are on the crystal's structure and ground state.", "The gap in r²SCAN is typically 20 to 30% too narrow, by our tests."], "caution": "Some of these results are doubtful; see the notes after them.", "values": {"host_band_gap_eV": 7.06, "stable_charges": [3, 1, -1], "further_charges_may_be_stable": true, "transition_levels": [{"charges": "+3/+1", "above_valence_band_eV": 3.18, "below_conduction_band_eV": 3.88}, {"charges": "+1/-1", "above_valence_band_eV": 4.48, "below_conduction_band_eV": 2.57}]}, "structure": {"cell": {"a": 10.61}, "sites": [["Y", "8a", 0, 0, 0], ["Y", "24d", 0.2826, 0, 0.25], ["O", "48e", 0.0983, 0.1408, 0.6299]], "relaxed_in": "r²SCAN", "starting_structure": "a measured one from the Crystallography Open Database"}, "ground_state": {"method": "r²SCAN", "program": "our DFT code", "energy_above_hull_meV_per_atom": 0, "magnetic_order": "none"}, "notes_on_the_results": {"notes": ["Charges from +3 to −1 were calculated, in a supercell of 80 atoms whose images lie 10.6 Å apart. There, at one mean-value k-point, away from Γ, VASP relaxed 40 defect structures with PBEsol, and then, with r²SCAN, the best at each charge that the defect held. A relaxation stops, often at its first step in the second functional, once it is predicted to gain under 4 meV more in the first or 8 meV in the second, and that gain is counted. One that runs out of steps may have up to 50 meV left. The size correction (after Kumagai and Oba) uses a static permittivity of 12.8.", "VASP then relaxed the perfect cell and five of the defect's structures in DD-RSH-CAM, on the same lattice. The perfect cell's atoms moved by up to 0.02 Å, which gained 0.07 eV, and the defect's structures were given the same moves beforehand. The valence-band top is the perfect cell's highest level, moved by r²SCAN's step from its k-point to the true top, and the gap of 7.1 eV is DD-RSH-CAM's by our DFT code. DD-RSH-CAM's share of exact exchange falls from 100% at short range to 27% at long range, which is the inverse of the crystal's electronic permittivity, and is half way between at 0.3 Å.", "With r²SCAN, VASP also relaxed the states that are stable or nearly so in a larger supercell, of 160 atoms whose images lie 15.0 Å apart, and corrected them likewise. That changed their energies by +0.10 eV at +3, +0.04 eV at +2, −0.03 eV at +1, −0.06 eV at 0 and −0.06 eV at −1. DD-RSH-CAM wasn't run in that cell, and its energies at those charges are given the same changes.", "As the Fermi level rises through the gap, the defect's charge goes from +3 to +1, then −1. (+3/+1) lies 3.18 eV above the valence-band top and 3.88 eV below the conduction-band bottom. It takes more than one electron at once (negative U), and there the charge +2 lies 0.35 eV higher. (+1/−1) lies 4.48 eV above the valence-band top and 2.57 eV below the conduction-band bottom. It takes more than one electron at once, but there the charge 0 lies 0.10 eV higher, so near that a negative U isn't shown.", "Counting from the valence-band top, the study from r²SCAN's energies, in HSE06's gap of 5.7 eV, has (+3/+1) at 2.02 eV; (+1/−1) at 3.41 eV. That puts (+3/+1) 3.63 eV and (+1/−1) 2.25 eV below HSE06's conduction-band bottom.", "At a charge of −1, it has 4 Y at 2.53 to 2.91 Å and 2 O at 2.81 to 3.08 Å, where O had 4 Y at 2.26 to 2.31 Å and 1 O at 2.92 Å, and lies 0.7 Å off the site. At a charge of +1, it has 1 O at 1.88 Å, where O had 4 Y at 2.26 to 2.31 Å (of which 4 Y are now 2.63 to 3.78 Å away), and lies 1.4 Å off the site. At a charge of +3, it has 2 O at 1.81 Å, where O had 4 Y at 2.26 to 2.31 Å (of which 4 Y are now 2.84 to 4.71 Å away), and lies 2.2 Å off the site.", "The defect's own relaxation in DD-RSH-CAM gained 0.15 eV at +3, 0.09 eV at +2, 0.09 eV at +1, 0.04 eV at 0 and 0.06 eV at −1.", "The following capture's numbers are only for information, and aren't settled, since one of its two states isn't counted as stable. At a charge of −1 the defect can capture a hole from the valence-band top, which frees 4.39 eV. The atoms then move, by 3.6 amu^½ Å in mass-weighted distance, and give 1.07 eV to phonons, so the emission peaks at 3.32 eV. Of that relaxation, 0.34 eV is the correction for the cell's size, mostly for the ions' polarisation beyond it. The motion and its forces are only those within the cell. By the forces that set off that motion, the phonons' mean energy is 53 meV, and so the Huang–Rhys factor is 20. That makes the band 0.56 eV wide at half its height in the cold, and 0.64 eV at 300 K. The two states' parabolas cross 2.6 eV up, which is the classical barrier to capture without light. Any error in DD-RSH-CAM's gap passes into these energies. This capture is at the level (0/−1), 4.39 eV above the valence-band top and 2.67 eV below the conduction-band bottom. That isn't among the levels above, since the state at a charge of 0 misses being stable by 0.10 eV where it comes nearest. In that state, with one unpaired electron and 68% of the atoms' spin on one As and one O, it has 1 O at 2.38 Å and 3 Y at 2.56 to 2.70 Å, where O had 4 Y at 2.26 to 2.31 Å (of which 1 Y is now 3.27 Å away), and lies 1.0 Å off the site.", "No charge more positive than +3 was calculated, though it may reach one, so a level may be missing. At a charge of +3 it has moved so far that it is really an interstitial beside a vacancy. Only the nearest neighbours are listed, so longer bonds may be left out.", "The functionals r²SCAN, HSE06 and DD-RSH-CAM agree that this defect can turn positive (a donor level) or negative (an acceptor level), and that it is stable at a charge of +3, +1 and −1. A level counts here however deep it is, and needn't dope the crystal. Further charges may be stable in each. Of the levels that can be compared, (+3/+1) differs most: r²SCAN, HSE06 and DD-RSH-CAM put it 36%, 37% and 45% of the way up their gaps, and differ by 9% of the gap. These results aren't independent: each hybrid starts from r²SCAN's structures and spins and tries no other charge, and r²SCAN takes HSE06's band edges.", "The remaining notes are on the crystal's structure and ground state.", "Only estimates put some other structures of this formula higher, so one may still be lower. They rest partly on a stored DFT result in ABINIT's r²SCAN, shifted by a fit to the scale of our DFT code's r²SCAN, and partly on structures that a learned potential relaxed, and DFT didn't."]}, "run_times": {"this_property": ["Our DFT code, r²SCAN DFPT permittivity and Born charges with their ground state (40 atoms, 3×3×3 k-mesh, further k-points of its own for the field's response): 73 s on 4 vCPUs (AMD EPYC 9R45).", "Our DFT code, RPA@r²SCAN dielectric matrix at one q-point with its ground state (40 atoms, 1 k-point, 2,492 empty bands, 100 eV screening cutoff): 53 s on 16 vCPUs (AMD EPYC).", "Our DFT code, DD-RSH-CAM single point (40 atoms, 2×2×2 k-mesh): 71 s on 16 vCPUs (AMD EPYC).", "Our DFT code, DD-RSH-CAM's screened stand-in single point with band energies (40 atoms, 2×2×2 k-mesh, bands at 2 k-points): 2.0 min on 16 vCPUs (AMD EPYC).", "Our DFT code, r²SCAN single point (40 atoms, 3×3×3 k-mesh): 11 s on 4 vCPUs (Intel Xeon 6975P-C).", "Our DFT code, HSE06 single point with band energies (40 atoms, 2×2×2 k-mesh, bands at 2 k-points): 1.7 min on 16 vCPUs (AMD EPYC).", "Our DFT code, r²SCAN single point with band energies (40 atoms, 32 k-points, bands at 4 k-points): 79 s on 4 vCPUs (AMD EPYC 7R43).", "Our DFT code, r²SCAN DFPT Γ-point phonons, permittivity and Born charges with their ground state (40 atoms, 3×3×3 k-mesh, further k-points of its own for the field's response): 6 s on one H100 GPU.", "pydefect, finite-size charge corrections, 50 runs: 2 to 3 s each on 4 vCPUs, summing to 1.7 min.", "Its runs, timed or not, include those on the perfect crystal, and the semilocal search for the defect's structures."]}}